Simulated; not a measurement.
{"formula": "Sc2Co21B6", "space_group": "Fm-3m", "property": "dilute substitutional solute", "of": {"solute": "O", "on_the_site_of": "B"}, "method": {"name": "r²SCAN supercell, relaxed in a fixed cell and corrected for its strain", "program": "dft", "known_error": "In pure non-magnetic metals, plain r²SCAN missed 22 measured heats of solution by 0.13 eV on average and up to 0.5, 32 changes of volume by 0.6 Å³ and up to 3.8, with transition metals' the worst, and 18 bindings with a vacancy by 0.07 eV and up to 0.2, and all three heats at saturation were 0.3 to 0.7 eV too high; no compound was checked; no magnet was checked in this functional."}, "notes": ["One atom of O took the place of one of B in a ferromagnetic supercell of 116 atoms that repeats every 10.5 Å, and the atoms were relaxed in the fixed cell.", "The remaining notes are on the crystal's structure and ground state.", "r²SCAN puts the magnetic metals Cr, Fe and Co too low in energy beside many of their compounds, so one that has been made can seem unstable, most of all where that element is among its competing phases.", "r²SCAN can give a metal moments that are too large, or that the real one lacks, and can choose the wrong order."], "values": {"replaces": "B", "heat_of_solution_from_its_element_eV": -0.06, "chemical_potential_of_the_replaced_atom_for_that_heat_from_its_element_eV": -0.57, "heat_of_solution_at_saturation_eV": 5.26, "change_of_volume_Å3_per_solute_atom": 1.1, "solute_moment_μB": 0.2}, "structure": {"cell": {"a": 10.526}, "sites": [["Sc", "8c", 0.25, 0.25, 0.25], ["Co", "4a", 0, 0, 0], ["Co", "32f", 0.3868, 0.3868, 0.3868], ["Co", "48h", 0, 0.1719, 0.1719], ["B", "24e", 0.2684, 0, 0]], "relaxed_in": "r²SCAN", "starting_structure": "a calculated one from the Materials Project"}, "ground_state": {"method": "r²SCAN", "program": "dft", "energy_above_hull_meV_per_atom": 43, "magnetic_order": "ferromagnetic"}, "notes_on_the_results": {"notes": ["Its heat of solution on B is −0.06 eV, counted from O₂ molecules, so dissolving it gives off heat. By these energies the host lies above a mixture of other phases, and so can't grow in equilibrium. The conditions that those would set stand in for its growth, and of them the one that favours the solute most is taken, with a chemical potential, counted from the element at 0 K, of −0.57 eV for B, in equilibrium with elemental Co, solid Sc₂CoB₆ from OQMD and solid ScCo₂B₂ (structure by analogy). At saturation the heat on B is 5.26 eV, with chemical potentials, counted from the elements at 0 K, of −5.32 eV for O and −0.57 eV for B, in equilibrium with elemental Co, solid Sc₂CoB₆ from OQMD, solid CoB from the Materials Project and solid Sc₂O₃ from the Materials Project. That heat depends on how stable solid Sc₂CoB₆ really is, for which only a predicted structure was used. The higher the heat at saturation, the less dissolves there. The other elements' sites weren't calculated, and may be cheaper. The host lies 43 meV per atom above its competing phases of other formulas, and is taken as level with them for the chemical potentials, which is a convention: setting them by the host and some of those phases could move a heat by many times that much.", "Relaxing moves the nearest atoms: 8 Co by 0.02 Å outwards on average. The O ends 0.11 Å off the site, and as nearest neighbours has 8 Co at 2.07 to 2.14 Å. By the cell's stress and the host's bulk modulus, each atom of O would swell the crystal by 1.1 Å³, or 11% of a mean atom's volume. The O has a moment of 0.17 μB, along the host's. It changes the crystal's net moment by −0.37 μB.", "No site between the atoms was calculated. The cell was relaxed again after the O had been pushed 0.3 Å off its place, so that no symmetry could hold it. That gained no more than 0.02 eV. A lower form may still have been missed. Zero-point motion and the entropy of vibrations are left out."]}, "run_times": {"this_property": ["Choice of a supercell, 2 runs: 2 s each on 16 vCPUs.", "r²SCAN single point, 4 runs (spin-polarised): from 20 s (29 atoms, 8×8×8 k-mesh) to 14 min (116 atoms, 128 k-points) on 16 vCPUs, summing to 16 min.", "r²SCAN relaxation in a fixed cell, 3 runs (116 atoms, 3×3×3 k-mesh, spin-polarised): from 4.2 min (4 steps) to 18 min (6 steps) on 16 vCPUs (Intel Xeon), summing to 29 min.", "Together these used 12 vCPU-hours.", "Its runs, timed or not, include those on the perfect crystal, but not any shared ones behind its elements' energies and its competing phases."]}}